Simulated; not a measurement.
{"material": "amorphous Sn₄₃In₂₅Ge₂₁Ga₁₁ oxide", "family": "amorphous oxide semiconductors", "design": {"base": "Sn", "second": "Ge", "second_percent": 21, "third": "Ga", "third_percent": 11, "fourth": "In", "fourth_percent": 25}, "nominal_atomic_percent": {"Ga": 3.9, "Ge": 7.45, "In": 8.87, "O": 64.54, "Sn": 15.25}, "method": "One cell of this glass, which learned potentials quenched from the melt and DFT then relaxed. One cell's values scatter about the glass's. Springs kept the hot anions from pairing. So fast a quench leaves more disorder than a real glass has, and the composition may really crystallise or unmix. VASP then calculated the cells in r²SCAN+rVV10 at one k-point, without spin. A cell counts as relaxed if no force is over 0.15 eV/Å. A learned potential proposes how the ions follow a strain or a field, and directions in which it slides are pinned. That can leave one cell's modulus a fifth too high. The moduli are Voigt's averages, an upper bound. Neighbours are counted within 1.32 times the cation's usual distance to its three nearest anions, and their means are over the cations. The mean bond length averages each kind of bond's median. The formation energy is from the elements' crystals and molecules, whose runs had their own cutoff and k-meshes, with no correction. The electrons' responses are plain r²SCAN's. The spectrum is of independent electrons on a finer mesh, with the empty bands raised by HSE06's shift. Tauc's line is fitted where α is 30,000 to 200,000 per cm, and no gap is given where it ends well below the cells' lowest transitions. The index is at 633 nm, from ε∞ in a finite field, with that spectrum's dispersion.", "check_against_measurements": {"summary": "Against measurements on dense films and bulk glasses of oxides and oxynitrides, this method's mean error, and its root-mean-square error in a change, were: density 1% low and 5% (45 cases); Young's modulus 18% low and 21% (29 cases); index 1% high and 3% (34 cases); dielectric constant κ 3% low and 37% (76 cases); Tauc gap 13% low and 23% (31 cases, and 1 with no value). Over amorphous materials of all sorts, they were 1% high and 2% for 50 bond lengths, and 1% high and 13% for 53 coordination numbers. No formation energy or thermal conductivity was compared.", "properties": {"density": {"bar": "met", "least_change_taken_as_resolved": "12%"}, "Young's modulus": {"bar": "missed, with an error in a change of 21% (23% among films), against a bar of 11% and 64% for predicting no change", "least_change_taken_as_resolved": "26%"}, "refractive index": {"bar": "missed, with an error in a change of 4.1% among films, against a bar of 3.5% and 19% for predicting no change", "least_change_taken_as_resolved": "7%"}, "dielectric constant κ": {"bar": "missed, with an error in a change of 37% (45% among films), against a bar of 15% and 90% for predicting no change", "least_change_taken_as_resolved": "57%"}, "mean bond length": {"bar": "missed, with an error in a change of 2.7% among films, against a bar of 2% and 22% for predicting no change", "least_change_taken_as_resolved": "4%"}, "mean coordination number": {"bar": "missed, with an error in a change of 13% (15% among films), against a bar of 10% and 69% for predicting no change", "least_change_taken_as_resolved": "17%"}}}, "atoms_in_the_cell": {"Ga": 4, "Ge": 7, "In": 10, "O": 65, "Sn": 15}, "density_g_per_cm3": 6.175, "youngs_modulus_gpa": 120.082, "mean_coordination": 5.417, "mean_bond_length_angstrom": 2.038, "formation_energy_ev_per_atom": -1.785, "bulk_modulus_gpa": 106.864, "shear_modulus_gpa": 45.738, "failures": [], "structure_from_the_learned_potential": {"cubic_cell_side_angstrom": 10.894, "positions_angstrom": {"Ga": [[5.976, 5.532, 0.598], [3.872, 5.513, 9.554], [0.52, 0.632, 1.337], [7.376, 7.191, 7.01]], "Ge": [[5.162, 2.76, 2.202], [5.943, 8.33, 9.663], [4.202, 0.561, 7.222], [2.757, 6.352, 1.716], [0.394, 10.463, 7.843], [2.925, 9.373, 0.541], [7.696, 1.705, 9.112]], "In": [[2.439, 2.868, 8.136], [5.017, 0.766, 10.501], [9.133, 4.217, 1.703], [0.153, 8.235, 1.919], [9.856, 5.092, 7.243], [2.27, 3.112, 1.021], [2.199, 8.645, 4.988], [6.024, 1.228, 4.439], [8.253, 0.574, 1.52], [5.35, 9.022, 2.44]], "O": [[2.706, 9.391, 9.73], [1.449, 1.576, 10.808], [5.808, 4.373, 5.828], [3.836, 1.263, 8.787], [10.218, 10.7, 6.472], [8.9, 2.951, 9.276], [5.5, 7.033, 6.386], [6.326, 2.41, 8.286], [5.66, 4.88, 9.738], [9.461, 7.259, 2.855], [1.389, 9.789, 1.267], [7.794, 6.68, 5.193], [4.236, 10.407, 1.112], [2.578, 4.085, 10.017], [8.849, 9.594, 4.739], [2.267, 4.028, 5.206], [5.792, 4.379, 2.117], [5.61, 9.978, 9.428], [1.655, 1.755, 2.505], [0.814, 1.22, 8.274], [9.899, 0.913, 0.184], [2.272, 6.453, 9.022], [1.848, 10.773, 4.596], [6.4, 1.539, 2.416], [1.814, 6.964, 3.243], [3.972, 9.678, 6.979], [0.287, 8.689, 4.286], [10.814, 6.092, 5.469], [4.044, 8.617, 4.17], [4.024, 5.748, 0.579], [10.202, 10.561, 2.476], [9.205, 3.476, 6.288], [5.72, 0.636, 6.395], [2.775, 7.08, 6.356], [6.135, 7.531, 0.336], [4.005, 4.539, 7.735], [8.285, 0.321, 8.257], [1.455, 9.226, 7.148], [7.479, 7.848, 8.94], [7.89, 5.646, 0.844], [7.758, 5.499, 7.761], [1.246, 6.646, 0.71], [0.549, 3.872, 8.457], [4.468, 5.779, 4.022], [3.502, 8.029, 1.54], [7.302, 9.585, 1.572], [7.917, 4.27, 3.62], [10.548, 4.235, 3.3], [2.363, 4.69, 2.367], [9.294, 7.703, 7.066], [6.976, 9.105, 6.73], [0.102, 1.8, 4.746], [7.037, 1.299, 10.696], [10.579, 9.648, 9.193], [10.833, 3.953, 0.283], [4.634, 7.363, 8.937], [3.062, 1.697, 6.385], [9.526, 8.093, 0.281], [8.049, 1.308, 5.024], [6.116, 10.066, 4.138], [9.114, 2.256, 2.462], [4.278, 2.432, 0.742], [6.48, 7.176, 2.814], [4.262, 2.307, 3.734], [10.257, 6.207, 9.037]], "Sn": [[2.895, 8.169, 8.149], [9.285, 2.942, 4.427], [10.665, 10.69, 4.433], [6.222, 4.29, 7.836], [5.358, 8.921, 5.609], [2.209, 1.917, 4.454], [4.014, 5.508, 5.905], [9.475, 8.04, 9.135], [9.53, 7.639, 4.927], [6.476, 5.534, 4.059], [0.874, 5.355, 9.997], [10.694, 2.272, 9.8], [7.959, 7.646, 1.489], [1.133, 5.228, 4.051], [8.138, 10.684, 6.358]]}}, "structure_relaxed_by_dft": {"cubic_cell_side_angstrom": 10.855, "positions_angstrom": {"Ga": [[5.962, 5.523, 0.573], [3.86, 5.489, 9.501], [0.509, 0.634, 1.332], [7.349, 7.154, 7.01]], "Ge": [[5.145, 2.768, 2.195], [5.914, 8.322, 9.631], [4.224, 0.545, 7.198], [2.768, 6.341, 1.726], [0.4, 10.428, 7.809], [2.906, 9.363, 0.513], [7.683, 1.676, 9.101]], "In": [[2.433, 2.848, 8.093], [4.994, 0.802, 10.454], [9.109, 4.226, 1.705], [0.153, 8.198, 1.914], [9.827, 5.026, 7.246], [2.253, 3.12, 1.014], [2.188, 8.612, 4.954], [6.008, 1.274, 4.457], [8.224, 0.581, 1.54], [5.321, 9.03, 2.42]], "O": [[2.692, 9.368, 9.661], [1.457, 1.567, 10.754], [5.781, 4.282, 5.784], [3.802, 1.253, 8.75], [10.161, 10.654, 6.453], [8.873, 2.949, 9.225], [5.473, 6.937, 6.344], [6.285, 2.387, 8.317], [5.658, 4.876, 9.679], [9.431, 7.202, 2.854], [1.368, 9.754, 1.247], [7.772, 6.63, 5.193], [4.205, 10.411, 1.101], [2.568, 4.074, 9.973], [8.78, 9.537, 4.723], [2.276, 4.041, 5.225], [5.799, 4.379, 2.103], [5.587, 9.974, 9.379], [1.648, 1.755, 2.487], [0.81, 1.234, 8.217], [9.85, 0.907, 0.165], [2.255, 6.44, 8.97], [1.844, 10.717, 4.548], [6.374, 1.54, 2.424], [1.805, 6.961, 3.238], [3.977, 9.631, 6.912], [0.268, 8.658, 4.278], [10.774, 6.059, 5.487], [4.021, 8.533, 4.112], [4.013, 5.725, 0.573], [10.146, 10.528, 2.476], [9.144, 3.43, 6.284], [5.772, 0.674, 6.418], [2.769, 7.037, 6.309], [6.097, 7.53, 0.354], [3.982, 4.493, 7.703], [8.266, 0.283, 8.244], [1.457, 9.196, 7.099], [7.455, 7.814, 8.933], [7.873, 5.649, 0.837], [7.745, 5.455, 7.738], [1.248, 6.625, 0.71], [0.547, 3.87, 8.414], [4.439, 5.722, 3.981], [3.496, 8.02, 1.509], [7.276, 9.566, 1.589], [7.896, 4.253, 3.615], [10.516, 4.229, 3.304], [2.355, 4.678, 2.38], [9.261, 7.743, 7.052], [6.907, 9.047, 6.72], [0.126, 1.8, 4.745], [7.02, 1.292, 10.689], [10.581, 9.615, 9.183], [10.801, 3.947, 0.287], [4.623, 7.347, 8.883], [3.084, 1.671, 6.335], [9.487, 8.088, 0.294], [8.051, 1.281, 4.985], [6.036, 10.07, 4.145], [9.109, 2.259, 2.441], [4.263, 2.457, 0.728], [6.461, 7.184, 2.851], [4.229, 2.313, 3.722], [10.209, 6.198, 9.016]], "Sn": [[2.889, 8.135, 8.092], [9.259, 2.926, 4.416], [10.603, 10.652, 4.428], [6.207, 4.25, 7.792], [5.333, 8.816, 5.55], [2.213, 1.883, 4.427], [3.961, 5.418, 5.857], [9.444, 8.032, 9.115], [9.492, 7.602, 4.927], [6.448, 5.51, 4.05], [0.872, 5.352, 9.961], [10.662, 2.268, 9.762], [7.928, 7.632, 1.507], [1.132, 5.226, 4.058], [8.072, 10.625, 6.339]]}}, "run_times": ["melt and quench on the learned potential PET-MAD-S 1.6 (with VASP's single points, to correct its pressure), 6 runs (96 to 101 atoms): 2,082 to 7,410 s each on 16 vCPUs (AMD EPYC, Intel Xeon).", "r²SCAN+rVV10 relaxation in VASP, 6 runs (96 to 101 atoms): 602 to 4,901 s each on 16 vCPUs (AMD EPYC).", "r²SCAN response to a field in VASP, 4 runs (96 to 101 atoms): 1,330 to 2,855 s each on 16 vCPUs (AMD EPYC, Intel Xeon).", "r²SCAN+rVV10 force constants in VASP, 4 runs (96 to 101 atoms): 1,931 to 2,858 s each on 16 vCPUs (AMD EPYC).", "r²SCAN+rVV10 elastic constants in VASP, 5 runs (96 to 101 atoms): 1,237 to 3,896 s each on 16 vCPUs (AMD EPYC).", "HSE06 levels in VASP, 4 runs (96 to 101 atoms): 186 to 331 s each on 16 vCPUs (AMD EPYC, Intel Xeon).", "r²SCAN optical spectrum in VASP, 4 runs (96 to 101 atoms): 1,221 to 2,431 s each on 16 vCPUs (AMD EPYC, Intel Xeon).", "r²SCAN+rVV10 elastic constants in VASP, with no result: 3,507 s on 16 vCPUs (Intel Xeon)."]}